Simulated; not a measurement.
{"series": "Exchange of Me in AlMe2Z with NH3, in the gas", "what_changes": "the ligand Z, which stays", "about": "These values are gathered from the members' own records, and the series may have further members that aren't given here. A pair of members is compared in the methods that have both. The methods disagree on it if two put it in opposite orders, each by more than any stated margin, and it's otherwise too close to tell if one is within that margin. Signs are counted likewise. A percentage is null where the mean size is within the margin. Agreement between methods doesn't show that they're right.", "quantities": [{"quantity": "the reaction's enthalpy at 298 K, in kJ/mol", "methods_and_checks": ["Single points, in Gaussian bases, on PBE0-D3(BJ) structures, with shared vibrational and spin–orbit terms. CCSD(T) is in a triple-zeta basis, with MP2's correction to quadruple zeta. A member may never have been made. The check that follows covers only the members that are marked as within it. On 30 measured exchange enthalpies (nearly all the mean, per ligand, of replacing all of a centre's halides, methyls or hydrides with HF or water), ωB97M-V is off by a mean of 5 kJ/mol (11%), and passes the marks that were set beforehand."], "members": [{"member": "AlHMe2 (Z = H)", "ωB97M-V": -101.2, "PBE0-D3(BJ)": -97.2, "r²SCAN-D4": -104.2, "ωB97M(2)": -102.9, "CCSD(T)": -104.3}, {"member": "AlMe3 (Z = Me)", "ωB97M-V": -101.3, "PBE0-D3(BJ)": -97.2, "r²SCAN-D4": -104.1, "ωB97M(2)": -103.0, "CCSD(T)": -104.4}, {"member": "AlMe2Cl (Z = Cl)", "ωB97M-V": -94.6, "PBE0-D3(BJ)": -90.6, "r²SCAN-D4": -97.8, "ωB97M(2)": -96.2, "CCSD(T)": -98.1}, {"member": "AlMe2(OiPr) (Z = OiPr, isopropoxo)", "ωB97M-V": -91.7, "PBE0-D3(BJ)": -88.0, "r²SCAN-D4": -94.4, "ωB97M(2)": -92.7, "CCSD(T)": -94.8}], "agreement": {"margin": 4.0, "all methods": {"on_each_member's_sign": {"agree": 4, "disagree": 0}, "on_each_pair's_order": {"agree": 4, "disagree": 0, "too_close_to_tell": 2}}, "PBE0-D3(BJ) against ωB97M-V": {"on_each_member's_sign": {"agree": 4, "disagree": 0}, "on_each_pair's_order": {"agree": 4, "disagree": 0, "too_close_to_tell": 2}, "mean_difference": 3.95, "mean_absolute_difference_as_percent_of_the_mean_size": 4.1, "mean_absolute_difference_in_changes_between_members_as_percent_of_their_mean_size": 3.4}, "r²SCAN-D4 against ωB97M-V": {"on_each_member's_sign": {"agree": 4, "disagree": 0}, "on_each_pair's_order": {"agree": 4, "disagree": 0, "too_close_to_tell": 2}, "mean_difference": -2.93, "mean_absolute_difference_as_percent_of_the_mean_size": 3.0, "mean_absolute_difference_in_changes_between_members_as_percent_of_their_mean_size": 4.8}, "ωB97M(2) against ωB97M-V": {"on_each_member's_sign": {"agree": 4, "disagree": 0}, "on_each_pair's_order": {"agree": 4, "disagree": 0, "too_close_to_tell": 2}, "mean_difference": -1.5, "mean_absolute_difference_as_percent_of_the_mean_size": 1.5, "mean_absolute_difference_in_changes_between_members_as_percent_of_their_mean_size": 6.2}, "CCSD(T) against ωB97M-V": {"on_each_member's_sign": {"agree": 4, "disagree": 0}, "on_each_pair's_order": {"agree": 4, "disagree": 0, "too_close_to_tell": 2}, "mean_difference": -3.2, "mean_absolute_difference_as_percent_of_the_mean_size": 3.3, "mean_absolute_difference_in_changes_between_members_as_percent_of_their_mean_size": 3.4}}}, {"quantity": "the saddle point's enthalpy over the separate reactants at 298 K, in kJ/mol", "methods_and_checks": ["Single points, in Gaussian bases, on PBE0-D3(BJ) structures, with shared vibrational and spin–orbit terms. CCSD(T) is in a triple-zeta basis, with MP2's correction to quadruple zeta. A member may never have been made. The check that follows covers only the members that are marked as within it. A check on 9 measured activation energies (of β-hydride elimination from alkyls of B, Al and Ga, and of the decay of SiH4, Si2H6 and GeH4) missed its marks, as only 5 gave a saddle in PBE0. With ωB97M-V added for such saddles, 9 of the same cases give one, and ωB97M-V is off by a mean of 10 kJ/mol (6.3%), and most on Si2H6, whose saddle lies under its products. Its changes between like molecules are 83% off, and too few are clear for a verdict. Any complex of the two reactants isn't calculated here. Where a Lewis acid meets a base such as NH3 or H2O, the barrier from their complex can be higher by 100 kJ/mol or more."], "members": [{"member": "AlHMe2 (Z = H)", "ωB97M-V": 17.6, "PBE0-D3(BJ)": 3.0, "r²SCAN-D4": -4.5, "ωB97M(2)": 21.0, "CCSD(T)": 19.2}, {"member": "AlMe3 (Z = Me)", "ωB97M-V": 17.7, "PBE0-D3(BJ)": 3.7, "r²SCAN-D4": -3.6, "ωB97M(2)": 21.1, "CCSD(T)": 19.3}, {"member": "AlMe2Cl (Z = Cl)", "ωB97M-V": 18.5, "PBE0-D3(BJ)": 4.0, "r²SCAN-D4": -3.3, "ωB97M(2)": 22.0, "CCSD(T)": 20.2}, {"member": "AlMe2(OiPr) (Z = OiPr, isopropoxo)", "ωB97M-V": 27.3, "PBE0-D3(BJ)": 13.0, "r²SCAN-D4": 5.9, "ωB97M(2)": 32.1, "CCSD(T)": 29.5}], "agreement": {"margin": 4.0, "all methods": {"on_each_member's_sign": {"agree": 1, "disagree": 1, "too_close_to_tell": 2}, "on_each_pair's_order": {"agree": 3, "disagree": 0, "too_close_to_tell": 3}}, "PBE0-D3(BJ) against ωB97M-V": {"on_each_member's_sign": {"agree": 1, "disagree": 0, "too_close_to_tell": 3}, "on_each_pair's_order": {"agree": 3, "disagree": 0, "too_close_to_tell": 3}, "mean_difference": -14.4, "mean_absolute_difference_as_percent_of_the_mean_size": 70.8, "mean_absolute_difference_in_changes_between_members_as_percent_of_their_mean_size": 6.7}, "r²SCAN-D4 against ωB97M-V": {"on_each_member's_sign": {"agree": 1, "disagree": 1, "too_close_to_tell": 2}, "on_each_pair's_order": {"agree": 3, "disagree": 0, "too_close_to_tell": 3}, "mean_difference": -21.6, "mean_absolute_difference_as_percent_of_the_mean_size": 106.8, "mean_absolute_difference_in_changes_between_members_as_percent_of_their_mean_size": 9.4}, "ωB97M(2) against ωB97M-V": {"on_each_member's_sign": {"agree": 4, "disagree": 0}, "on_each_pair's_order": {"agree": 3, "disagree": 0, "too_close_to_tell": 3}, "mean_difference": 3.78, "mean_absolute_difference_as_percent_of_the_mean_size": 18.6, "mean_absolute_difference_in_changes_between_members_as_percent_of_their_mean_size": 14.4}, "CCSD(T) against ωB97M-V": {"on_each_member's_sign": {"agree": 4, "disagree": 0}, "on_each_pair's_order": {"agree": 3, "disagree": 0, "too_close_to_tell": 3}, "mean_difference": 1.77, "mean_absolute_difference_as_percent_of_the_mean_size": 8.8, "mean_absolute_difference_in_changes_between_members_as_percent_of_their_mean_size": 6.4}}}]}